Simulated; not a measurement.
{"formula": "CeRu4As12", "space_group": "Im-3", "property": "a calculation that gave no result", "of": {"calculation": "a vacancy", "settings": {"element": "As"}}, "method": {"name": "a vacancy, for the crystal as relaxed in r²SCAN", "program": "dft"}, "notes": ["The remaining notes are on the crystal's structure and ground state.", "r²SCAN leaves the 4f electron of trivalent Ce at the Fermi level, which can make an insulator a metal. A partly filled 4f shell has several states in r²SCAN, and a calculation can end in one that is up to 0.1 eV per atom above the lowest.", "r²SCAN can give a metal moments that are too large, or that the real one lacks, and can choose the wrong order."], "caution": "The crystal's structure or ground state is in some doubt; see the notes after the results.", "structure": {"cell": {"a": 8.529}, "sites": [["Ce", "2a", 0, 0, 0], ["Ru", "8c", 0.25, 0.25, 0.25], ["As", "24g", 0, 0.1493, 0.3489]], "relaxed_in": "r²SCAN", "starting_structure": "a calculated one from the Materials Project"}, "ground_state": {"method": "r²SCAN", "program": "dft", "energy_above_hull_meV_per_atom": 0, "magnetic_order": "antiferromagnetic"}, "notes_on_the_results": {"notes": ["The calculation didn't finish.", "The remaining notes are on the crystal's structure and ground state.", "The ground state's bands, in r²SCAN, touch or overlap only slightly, and that functional can close a real gap."]}, "run_times": {"this_calculation": ["The learned potential PET-OMat, relaxations of a supercell with a vacancy (67 atoms, 1 defect position): 41 s on 16 vCPUs (AMD EPYC).", "r²SCAN relaxation in a fixed cell, with its SCF unconverged (67 atoms, 16 k-points, spin-polarised): 18 min on 16 vCPUs (AMD EPYC).", "r²SCAN relaxation in a fixed cell, unfinished (67 atoms, 16 k-points, spin-polarised): 5.0 h on 32 vCPUs (Intel Xeon).", "r²SCAN single point, 2 runs (34 atoms, spin-polarised): 11 s (32 k-points) and 33 s (250 k-points) on 16 vCPUs.", "Together these used 165 vCPU-hours."]}}